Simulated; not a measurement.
{"material": "amorphous Si₆₇Ca₁₉Al₁₄ oxide", "family": "silicate glasses and oxynitrides", "design": {"base": "Si", "second": "Al", "second_percent": 14, "third": "Ca", "third_percent": 19, "fourth": null, "fourth_percent": 0, "nitrogen": 0}, "nominal_atomic_percent": {"Al": 5.11, "Ca": 6.93, "O": 63.5, "Si": 24.45}, "method": "One cell of this glass, which learned potentials quenched from the melt and DFT then relaxed. One cell's values scatter about the glass's. Springs kept the hot anions from pairing. So fast a quench leaves more disorder than a real glass has, and the composition may really crystallise or unmix. VASP then calculated the cells in r²SCAN+rVV10 at one k-point, without spin. A cell counts as relaxed if no force is over 0.15 eV/Å. A learned potential proposes how the ions follow a strain or a field, and directions in which it slides are pinned. That can leave one cell's modulus a fifth too high. The moduli are Voigt's averages, an upper bound. Neighbours are counted within 1.32 times the cation's usual distance to its three nearest anions, and their means are over the cations. The mean bond length averages each kind of bond's median. The formation energy is from the elements' crystals and molecules, whose runs had their own cutoff and k-meshes, with no correction. The electrons' responses are plain r²SCAN's. The spectrum is of independent electrons on a finer mesh, with the empty bands raised by HSE06's shift. Tauc's line is fitted where α is 30,000 to 200,000 per cm, and no gap is given where it ends well below the cells' lowest transitions. The index is at 633 nm, from ε∞ in a finite field, with that spectrum's dispersion.", "check_against_measurements": {"summary": "Against measurements on dense films and bulk glasses of oxides and oxynitrides, this method's mean error, and its root-mean-square error in a change, were: density 1% low and 5% (45 cases); Young's modulus 18% low and 21% (29 cases); index 1% high and 3% (34 cases); dielectric constant κ 3% low and 37% (76 cases); Tauc gap 13% low and 23% (31 cases, and 1 with no value). Over amorphous materials of all sorts, they were 1% high and 2% for 50 bond lengths, and 1% high and 13% for 53 coordination numbers. No formation energy or thermal conductivity was compared.", "properties": {"density": {"bar": "met", "least_change_taken_as_resolved": "12%"}, "Young's modulus": {"bar": "missed, with an error in a change of 21% (23% among films), against a bar of 11% and 64% for predicting no change", "least_change_taken_as_resolved": "26%"}, "refractive index": {"bar": "missed, with an error in a change of 4.1% among films, against a bar of 3.5% and 19% for predicting no change", "least_change_taken_as_resolved": "7%"}, "dielectric constant κ": {"bar": "missed, with an error in a change of 37% (45% among films), against a bar of 15% and 90% for predicting no change", "least_change_taken_as_resolved": "57%"}, "Tauc gap": {"bar": "missed, with an error in a change of 23%, against a bar of 9% and 39% for predicting no change", "least_change_taken_as_resolved": "26%"}, "mean bond length": {"bar": "missed, with an error in a change of 2.7% among films, against a bar of 2% and 22% for predicting no change", "least_change_taken_as_resolved": "4%"}, "mean coordination number": {"bar": "missed, with an error in a change of 13% (15% among films), against a bar of 10% and 69% for predicting no change", "least_change_taken_as_resolved": "17%"}}}, "atoms_in_the_cell": {"Al": 6, "Ca": 7, "O": 64, "Si": 24}, "density_g_per_cm3": 2.611, "youngs_modulus_gpa": 65.219, "mean_coordination": 4.324, "mean_bond_length_angstrom": 1.836, "formation_energy_ev_per_atom": -3.086, "static_dielectric_constant": 7.148, "refractive_index": 1.567, "tauc_gap_ev": 6.605, "bulk_modulus_gpa": 46.583, "shear_modulus_gpa": 25.744, "electronic_dielectric_constant": 2.422, "hse06_gap_between_levels_at_gamma_ev": 5.373, "failures": [], "structure_from_the_learned_potential": {"cubic_cell_side_angstrom": 11.131, "positions_angstrom": {"Al": [[4.251, 8.452, 4.371], [1.246, 5.128, 9.819], [9.561, 5.112, 3.059], [3.087, 7.685, 10.502], [9.324, 3.595, 9.58], [1.28, 9.021, 0.722]], "Ca": [[2.351, 0.192, 4.853], [1.095, 6.95, 4.547], [1.448, 9.123, 7.816], [4.316, 4.089, 0.214], [6.564, 2.986, 8.412], [6.5, 6.077, 2.033], [1.86, 3.602, 3.323]], "O": [[0.433, 6.241, 10.776], [1.336, 10.621, 1.478], [5.758, 1.979, 10.877], [7.846, 4.948, 3.563], [3.565, 8.44, 6.033], [9.55, 6.998, 8.201], [2.859, 6.106, 9.631], [7.834, 3.513, 5.852], [3.343, 2.338, 4.51], [6.561, 4.206, 0.835], [10.785, 8.884, 4.386], [9.666, 5.709, 1.456], [1.722, 5.62, 2.5], [0.674, 5.177, 8.073], [10.194, 2.41, 5.535], [6.167, 8.416, 6.659], [10.945, 3.577, 10.194], [1.428, 4.73, 5.382], [8.34, 7.967, 5.325], [8.548, 8.148, 2.819], [1.832, 8.875, 10.116], [8.316, 10.447, 1.448], [6.771, 5.87, 5.831], [5.282, 2.304, 6.411], [6.663, 9.939, 3.286], [1.139, 2.166, 0.96], [3.67, 2.149, 1.217], [8.526, 5.12, 9.565], [9.162, 2.941, 7.952], [9.28, 7.464, 10.756], [2.609, 7.788, 1.082], [11.058, 8.148, 1.338], [1.132, 1.366, 9.494], [3.325, 1.613, 8.084], [10.378, 3.552, 3.228], [6.375, 9.856, 10.002], [4.089, 11.099, 6.116], [1.337, 0.111, 7.102], [3.134, 4.685, 7.415], [6.785, 8.309, 1.011], [10.085, 6.43, 4.059], [8.07, 2.633, 10.275], [0.49, 7.326, 6.721], [5.263, 0.055, 1.584], [4.107, 0.068, 10.429], [5.805, 7.605, 4.21], [4.276, 5.834, 1.706], [7.68, 1.902, 1.607], [5.656, 1.19, 3.969], [5.646, 0.595, 8.285], [10.179, 0.907, 1.176], [3.099, 7.473, 3.563], [1.221, 2.795, 7.238], [4.523, 6.873, 7.878], [4.79, 7.826, 10.574], [7.124, 7.378, 9.541], [5.642, 3.84, 4.407], [4.104, 10.08, 3.692], [2.232, 3.723, 10.277], [4.289, 9.454, 8.383], [9.097, 1.076, 3.513], [5.081, 4.542, 9.16], [0.554, 1.333, 3.374], [9.91, 5.017, 6.451]], "Si": [[9.523, 7.974, 4.164], [0.562, 0.854, 1.723], [4.588, 1.077, 0.527], [4.52, 1.041, 7.148], [1.713, 1.41, 7.953], [3.999, 5.5, 8.514], [2.951, 6.596, 2.201], [4.656, 8.335, 7.227], [1.089, 2.606, 10.537], [6.821, 7.48, 5.485], [7.065, 2.769, 0.396], [9.358, 3.478, 6.462], [6.291, 8.329, 10.557], [10.645, 6.219, 7.304], [5.1, 10.565, 9.315], [8.608, 6.709, 9.51], [7.57, 9.22, 2.148], [10.428, 6.857, 0.613], [8.764, 0.777, 1.935], [1.664, 4.308, 6.88], [7.023, 4.557, 4.899], [4.919, 2.409, 4.769], [10.263, 2.112, 3.946], [5.384, 10.938, 3.174]]}}, "structure_relaxed_by_dft": {"cubic_cell_side_angstrom": 11.083, "positions_angstrom": {"Al": [[4.259, 8.411, 4.302], [1.245, 5.085, 9.771], [9.525, 5.091, 3.063], [3.05, 7.67, 10.388], [9.313, 3.577, 9.549], [1.28, 8.97, 0.735]], "Ca": [[2.325, 0.095, 4.883], [1.14, 6.922, 4.532], [0.891, 9.12, 7.932], [4.328, 4.091, 0.167], [6.572, 2.965, 8.367], [6.452, 6.052, 2.069], [1.871, 3.556, 3.269]], "O": [[0.426, 6.212, 10.711], [1.354, 10.561, 1.495], [5.749, 1.993, 10.822], [7.822, 4.939, 3.592], [3.551, 8.426, 5.93], [9.549, 7.023, 8.164], [2.845, 6.068, 9.568], [7.772, 3.473, 5.861], [3.299, 2.314, 4.511], [6.556, 4.213, 0.843], [10.767, 8.881, 4.393], [9.609, 5.676, 1.451], [1.696, 5.582, 2.456], [0.667, 5.132, 8.023], [10.137, 2.362, 5.527], [6.129, 8.414, 6.617], [10.93, 3.567, 10.17], [1.395, 4.688, 5.333], [8.332, 7.938, 5.327], [8.533, 8.12, 2.82], [1.749, 8.84, 10.057], [8.278, 10.39, 1.401], [6.746, 5.857, 5.855], [5.246, 2.324, 6.399], [6.665, 9.923, 3.288], [1.158, 2.155, 0.981], [3.672, 2.181, 1.223], [8.54, 5.111, 9.482], [9.145, 2.893, 7.941], [9.254, 7.464, 10.709], [2.597, 7.738, 1.029], [11.018, 8.098, 1.371], [1.11, 1.325, 9.471], [3.296, 1.567, 8.055], [10.303, 3.513, 3.217], [6.364, 9.833, 9.978], [4.121, 11.054, 6.071], [1.283, 0.071, 7.082], [3.127, 4.639, 7.355], [6.743, 8.255, 1.02], [10.079, 6.411, 4.049], [8.074, 2.629, 10.264], [0.488, 7.275, 6.672], [5.272, 0.078, 1.569], [4.082, 0.088, 10.39], [5.817, 7.558, 4.161], [4.258, 5.788, 1.662], [7.649, 1.897, 1.631], [5.643, 1.222, 3.95], [5.645, 0.619, 8.264], [10.149, 0.902, 1.173], [3.109, 7.43, 3.5], [1.201, 2.756, 7.209], [4.464, 6.872, 7.797], [4.75, 7.815, 10.502], [7.096, 7.351, 9.489], [5.589, 3.862, 4.405], [4.096, 10.043, 3.642], [2.255, 3.682, 10.205], [4.285, 9.44, 8.344], [9.066, 1.013, 3.511], [5.094, 4.547, 9.079], [0.561, 1.315, 3.381], [9.828, 4.98, 6.426]], "Si": [[9.513, 7.953, 4.162], [0.577, 0.84, 1.739], [4.577, 1.097, 0.525], [4.514, 1.04, 7.123], [1.688, 1.371, 7.924], [3.986, 5.487, 8.436], [2.933, 6.55, 2.148], [4.596, 8.345, 7.16], [1.111, 2.577, 10.506], [6.804, 7.461, 5.473], [7.052, 2.77, 0.415], [9.306, 3.429, 6.448], [6.257, 8.298, 10.511], [10.595, 6.167, 7.256], [5.084, 10.534, 9.283], [8.584, 6.703, 9.461], [7.543, 9.174, 2.141], [10.387, 6.82, 0.621], [8.728, 0.757, 1.926], [1.654, 4.263, 6.829], [6.98, 4.545, 4.915], [4.877, 2.418, 4.76], [10.214, 2.074, 3.94], [5.377, 10.917, 3.161]]}}, "run_times": ["melt and quench on the learned potential PET-MAD-S 1.6 (with VASP's single points, to correct its pressure), 6 runs (99 to 104 atoms): 7,024 to 7,631 s each on 4 vCPUs (AMD EPYC).", "r²SCAN+rVV10 relaxation in VASP, 6 runs (99 to 104 atoms): 295 to 887 s each on 16 vCPUs (AMD EPYC, Intel Xeon).", "r²SCAN response to a field in VASP, 4 runs (99 to 104 atoms): 1,024 to 2,849 s each on 16 vCPUs (AMD EPYC, Intel Xeon).", "r²SCAN+rVV10 force constants in VASP, 4 runs (99 to 104 atoms): 738 to 905 s each on 16 vCPUs (AMD EPYC).", "r²SCAN+rVV10 elastic constants in VASP, 6 runs (99 to 104 atoms): 721 to 1,342 s each on 16 vCPUs (AMD EPYC, Intel Xeon).", "HSE06 levels in VASP, 4 runs (99 to 104 atoms): 138 to 331 s each on 16 vCPUs (AMD EPYC, Intel Xeon).", "r²SCAN optical spectrum in VASP, 4 runs (99 to 104 atoms): 390 to 1,128 s each on 16 vCPUs (AMD EPYC, Intel Xeon).", "r²SCAN response to a field in VASP (again, by damped steps, as the Born charges had missed their sum rule), 2 runs (99 to 101 atoms): 2,348 to 3,181 s each on 16 vCPUs (AMD EPYC)."]}